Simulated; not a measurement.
{"title": "First ligand exchange, on hydroxylated α-Al₂O₃(0001), with 15.3 bridging OH per nm²: SiHMe₃ binds at O–H and loses H as H₂", "sort": "first ligand exchange", "process": "Steps of this sort occur in a precursor's half-cycle of atomic layer deposition. These molecules and this surface are one of many combinations that were calculated for comparison, and need not be a working process.", "equation": "O–H* + SiHMe₃ → O–SiMe₃* + H₂", "notation": "A star marks what is bound to the surface. Me is methyl.", "surface": "hydroxylated α-Al₂O₃(0001), with 15.3 bridging OH per nm²", "molecules": ["SiHMe₃, trimethylsilane", "H₂, hydrogen"], "series": [{"series": "on several surfaces: SiHMe₃ binds at X–H and loses H as H₂", "what_changes": "the surface", "here": "hydroxylated α-Al₂O₃(0001), with 15.3 bridging OH per nm²"}, {"series": "on hydroxylated α-Al₂O₃(0001), with 15.3 bridging OH per nm²: SiMe₃L binds at O–H and loses L as HL", "what_changes": "the ligand L", "here": "H"}, {"series": "on hydroxylated α-Al₂O₃(0001), with 15.3 bridging OH per nm²: a precursor of Si binds at O–H and loses H as H₂", "what_changes": "the rest of the precursor", "here": "SiHMe₃"}], "method": {"slab": "The slab was cut from the bulk crystal, with 4 Al–O₃–Al layers, of which the lowest is held. Each outer Al was replaced by three H. Its back is bare and relaxed. The cell has r²SCAN+rVV10's own lattice constants. For this record DFT relaxed all but the 35 held atoms of the slab's 154 (Al₄₉H₂₁O₈₄), in a periodic cell of 12.58 by 12.58 Å at 120° (1.37 nm²) that is 25 Å high. Any DFT that went into making the slab beforehand, as for its lattice constants, was done in our DFT code, another plane-wave PAW code.", "dft": "Plane-wave PAW DFT in VASP 6.6.1, with a cutoff of 500 eV, the Γ point alone, Gaussian smearing of 0.01 eV and a dipole correction. Each gas is one molecule in a box, at the same cutoff. The PAW datasets are VASP's Al, C_GW_new, H_GW, O_GW_new and Si, whose projectors are applied in real space on slabs. Structures were converged on r²SCAN+rVV10's own forces, to 0.03 eV/Å unless a doubt says otherwise, by our optimiser, in which a learned potential only chooses the next point. Each energy is then a single point from a fresh start, with its total moment held at a whole number. Where a closed shell on a slab had orbitals that polarise easily, or a narrow gap, a start with opposed moments was tried too, and a triplet if that won, if the gap was narrow or, in r²SCAN+rVV10, if one atom had filled and empty levels close together. A molecule with a small gap was tried at other total moments. Other methods began from r²SCAN+rVV10's moments, and on a slab kept an open shell's total. The lowest state is given, and that search can miss a lower one. The values in HSE06-D3(BJ), rev-vdW-DF2 and RPBE are such single points on r²SCAN+rVV10's structures, and not those methods' own minima or saddles. RPBE has no dispersion term, so can put a state that dispersion binds, as it does a large adsorbed molecule, far too high. Short launches in RPBE start each run, seed its spins, and print the charges of r²SCAN+rVV10's orbitals, which they then hold still. Their energies and forces, of which VASP can warn, aren't used.", "search": "Paths were searched with the potential PET-MAD (PET-MAD-S 1.6, learned from r²SCAN without spin), with D3(BJ) added. From 9 choices of reacting atoms it relaxed 224 poses with the bonds half made, tried to climb from 41 of them to saddles, and drove the bonds from 20 other starts, and found 47 paths, repeats included. The choices were of these sorts: at an OH bonded to two Al, with that group's own hydrogen; at an OH bonded to two Al, with the proton of a neighbour, an OH bonded to two Al. A second learned potential made 185 further searches for saddles and relaxed 200 poses of the adsorbed gas. The path that is given began as the second potential's proposal. 9 of the lowest paths were then tried in DFT. The record gives one that runs downhill from the gas if there is one, and otherwise the lowest, preferring those without side reactions. Each saddle has a negative curvature in DFT, and was followed down on both sides. A lower path, or another reaction altogether, may exist. Any barrier between the gas and the path's start wasn't searched for in DFT.", "zero_point_terms": "They are harmonic, from the vibrations of 12 atoms at and around the reacting bonds, with all the others held. Each is for r²SCAN+rVV10's own states, and needn't suit a method whose value is between others. None is given for a value whose free molecule isn't wholly among those atoms. DFT's are from central differences of 0.03 Å, which soften the turning of an X–H, so that a free H₂'s or HF's reads up to about 200i cm⁻¹. "}, "known_errors": ["This sort of step missed our check against measurements. Against 4 measured apparent activation energies, of silanes with silica's OH and of water with Al–CH₃, with zero-point terms added, r²SCAN+rVV10 was off by 0.27 eV on average (31% of their mean size), and too low in 2. On the same structures the error was 0.26 eV (30%) in HSE06-D3(BJ), 0.28 eV (33%) in rev-vdW-DF2, 0.48 eV (56%) in RPBE. Of 5 differences over 0.3 eV between those cases, r²SCAN+rVV10 had the right sign in 3, and was off by 0.45 eV (55%) on average. One reference was measured in supercritical CO₂, and one is our slope through two measured rates. No barrier of a metal precursor, or on a nitride, was checked. As a rough test of energies, one molecule's ligand exchanges in r²SCAN+rVV10 released this share of a whole cycle's measured heat, which includes the film's condensation: 72% for Al₂O₃. These checks, and any counts of repeated searches, are from calculations in our DFT code, another code. On our DFT code's structures for 81 cases, VASP's barriers and energies differed from that code's by a mean 0.016 eV in r²SCAN+rVV10 (1.4% of their mean size), by 0.009 eV or less in HSE06-D3(BJ) and RPBE (under 1%), and by 0.031 eV in rev-vdW-DF2 (3%). In the 38 quickest of 64 cases that were repeated whole, r²SCAN+rVV10's values differed by a median 0.013 eV (1%). But three of those searches ended with another path or site, and had values up to fourfold, or 1.5 eV, apart.", "In 97 random steps of this kind, searched with one potential, a second search with twice the tries found a path more than 0.1 eV lower, or one with no barrier, in 16, where barriers averaged 0.9 eV. Three slower ones hadn't ended, and neither search can find a mechanism that wasn't among its routes.", "In our DFT code, a finer k-mesh moved barriers and reaction energies by under 0.01 eV on average (under 1%), and by 0.17 eV at most.", "Energies are electronic ones, extrapolated to no smearing, with no zero-point, thermal or entropy terms and no spin–orbit coupling. They hold for this slab and coverage, and the slab's size wasn't varied for this case."], "reacting_bonds": {"site_and_mechanism": "at an OH bonded to two Al, with the proton of a neighbour, an OH bonded to two Al", "bonds_to_form": ["H135–H156", "Si155–O128"], "bonds_to_break": ["O114–H135", "Si155–H156"]}, "outcome": "One saddle was found on the path.", "values": [{"quantity": "barrier", "definition": "The energy of the saddle less that of the path's start.", "eV": {"r²SCAN+rVV10": 1.73, "HSE06-D3(BJ)": 1.75, "rev-vdW-DF2": 1.66, "RPBE": 2.33}, "agreement": "The slab's 3 methods with dispersion span 0.09 eV, or 5% of r²SCAN+rVV10's value.", "zero_point_term_to_add_eV": {"r²SCAN+rVV10": -0.17}}, {"quantity": "saddle's energy from the gas", "definition": "The energy of the saddle less that of the reactants apart. It's negative where the saddle lies below the gas's level.", "eV": {"r²SCAN+rVV10": 1.25, "HSE06-D3(BJ)": 1.17, "rev-vdW-DF2": 1.23, "RPBE": 2.59}, "agreement": "The slab's 3 methods with dispersion agree on the sign, and span 0.08 eV, or 6% of r²SCAN+rVV10's value. RPBE, without dispersion, has the same sign as r²SCAN+rVV10."}, {"quantity": "reverse barrier", "definition": "The energy of the saddle less that of the path's end.", "eV": {"r²SCAN+rVV10": 0.87, "HSE06-D3(BJ)": 0.82, "rev-vdW-DF2": 0.93, "RPBE": 1.11}, "agreement": "The slab's 3 methods with dispersion span 0.11 eV, or 13% of r²SCAN+rVV10's value.", "zero_point_term_to_add_eV": {"r²SCAN+rVV10": 0.05}}, {"quantity": "largest rise", "definition": "Each method's own largest rise from one state to a later one, between the reactants and the products, among the states that it calculated. In r²SCAN+rVV10 it's from the path's start to the saddle.", "eV": {"r²SCAN+rVV10": 1.73, "HSE06-D3(BJ)": 1.75, "rev-vdW-DF2": 1.66, "RPBE": 2.59}, "agreement": "The slab's 3 methods with dispersion span 0.09 eV, or 5% of r²SCAN+rVV10's value.", "zero_point_term_to_add_eV": {"r²SCAN+rVV10": -0.17}}, {"quantity": "adsorption energy", "definition": "The energy of the path's start less that of the reactants apart. It's negative where the gas binds, before it reacts. Only places near the reacting sites were searched.", "eV": {"r²SCAN+rVV10": -0.48, "HSE06-D3(BJ)": -0.58, "rev-vdW-DF2": -0.42, "RPBE": 0.25}, "agreement": "The slab's 3 methods with dispersion agree on the sign, and span 0.16 eV, or 33% of r²SCAN+rVV10's value. RPBE, without dispersion, has the opposite sign to r²SCAN+rVV10."}, {"quantity": "reaction energy", "definition": "The energy of the products apart less that of the reactants apart. It's negative where the step releases energy. The surface after was relaxed from this path's end, and may not be in its lowest form.", "eV": {"r²SCAN+rVV10": 0.46, "HSE06-D3(BJ)": 0.45, "rev-vdW-DF2": 0.39, "RPBE": 1.45}, "agreement": "The slab's 3 methods with dispersion agree on the sign, and span 0.07 eV, or 15% of r²SCAN+rVV10's value. RPBE, without dispersion, has the same sign as r²SCAN+rVV10."}, {"quantity": "reaction energy to the lowest product found", "definition": "The same equation's energy, to the lowest product of a separate search over sites and conformers, which a learned potential proposed and DFT relaxed. No path to that product was calculated. This case's series take this value. Its route or site, before it relaxed: at an OH bonded to two Al, with that group's own hydrogen. In it O114 is bonded to Si155, Al110 and Al100; Si155 is bonded to O114, C161, C165 and C157.", "eV": {"r²SCAN+rVV10": -0.97, "HSE06-D3(BJ)": -0.97, "rev-vdW-DF2": -0.89, "RPBE": 0.2}, "agreement": "The slab's 3 methods with dispersion agree on the sign, and span 0.08 eV, or 8% of r²SCAN+rVV10's value. RPBE, without dispersion, has the opposite sign to r²SCAN+rVV10."}, {"quantity": "reaction energy before anything leaves", "definition": "The energy of the path's end less that of the reactants apart.", "eV": {"r²SCAN+rVV10": 0.38, "HSE06-D3(BJ)": 0.36, "rev-vdW-DF2": 0.31, "RPBE": 1.48}, "agreement": "The slab's 3 methods with dispersion agree on the sign, and span 0.07 eV, or 18% of r²SCAN+rVV10's value. RPBE, without dispersion, has the same sign as r²SCAN+rVV10."}, {"quantity": "desorption energy of what leaves", "definition": "The energy of the products apart less that of the path's end. It includes the surface's relaxation afterwards, and no barrier to it was searched for.", "eV": {"r²SCAN+rVV10": 0.07, "HSE06-D3(BJ)": 0.1, "rev-vdW-DF2": 0.08, "RPBE": -0.03}, "agreement": "The slab's 3 methods with dispersion agree on the sign, and span 0.03 eV.", "zero_point_term_to_add_eV": {"r²SCAN+rVV10": -0.06}}], "rate_constants": {"about": "log₁₀ of rates in s⁻¹ over one saddle at one site, by harmonic transition-state theory. Each takes its method's energies, and r²SCAN+rVV10's quantum vibrations of the atoms that the zero-point terms cover, with those under 50 cm⁻¹ raised to that. The spread is that of the methods with dispersion. It isn't the whole error, since tunnelling, other paths, anharmonic motion and the other atoms' entropy are left out. None is given where a barrier is too low for the theory, or from a molecule that the method binds by under 3kT. They haven't been checked against measurements, and aren't rates of growth or etching.", "tables": [{"of": "From the path's start over the saddle. The molecule can desorb instead, so this doesn't rank gases by how readily they react.", "rates": [{"celsius": 100, "log10_per_second": {"r²SCAN+rVV10": -8.3, "HSE06-D3(BJ)": -8.6, "rev-vdW-DF2": -7.3, "RPBE": null}, "spread_in_decades": 1.3}, {"celsius": 200, "log10_per_second": {"r²SCAN+rVV10": -3.8, "HSE06-D3(BJ)": -4.0, "rev-vdW-DF2": -3.0, "RPBE": null}, "spread_in_decades": 1.0}, {"celsius": 300, "log10_per_second": {"r²SCAN+rVV10": -0.9, "HSE06-D3(BJ)": -1.1, "rev-vdW-DF2": -0.2, "RPBE": null}, "spread_in_decades": 0.9}, {"celsius": 400, "log10_per_second": {"r²SCAN+rVV10": 1.2, "HSE06-D3(BJ)": 1.0, "rev-vdW-DF2": 1.7, "RPBE": null}, "spread_in_decades": 0.7}]}]}, "notes": ["HSE06-D3(BJ)'s exact exchange is on VASP's coarser grid (PRECFOCK = Fast). "], "states": {"about": "All of these are r²SCAN+rVV10's, unless a key names another method. An atom's number is its place in the cell, and a bonded neighbour is any atom within about 1.3 times the sum of the covalent radii, which at a saddle can be a mere contact. Energies count from the surface before the step, with any arriving gas far away. An imaginary wavenumber is from DFT's curvature along a direction that the optimiser's model gave, so its size is roughly a lower limit. Stiff vibrations are the harmonic ones above 1300 cm⁻¹, of the atoms around the reacting bonds alone. A slab's gap and edges are those of the whole thin slab at its k-points, surface states and underside included, so they aren't the material's own. Where a molecule has no bound empty level, its LUMO is a state of its box. The dipole is the whole cell's, and is positive where its positive end is on top. Bader's charges are from VASP's smooth valence density, in basins that critic2 found, and in tests lay up to 0.23 e from those of our DFT code (about 6% of Si's, and 10% of H's). ", "in_order": [{"state": "the surface before the step", "is": "a minimum", "lengths_Å": {"O114–H135": 0.96}, "stiff_vibrations_per_cm": [3583, 3807], "bonded_neighbours_Å": {"O114": "H135 0.96, Al110 1.83, Al100 1.94", "O128": "H151 0.97, Al109 1.82, Al100 1.92", "H135": "O114 0.96"}, "bader_charges_e": {"O114": -1.45, "O128": -1.53, "H135": 0.61}, "gap_eV": {"r²SCAN+rVV10": 4.97, "HSE06-D3(BJ)": 5.65}, "band_edges_from_the_vacuum_eV": {"r²SCAN+rVV10": {"highest_filled": -5.57, "lowest_empty": -0.6}, "HSE06-D3(BJ)": {"highest_filled": -6.32, "lowest_empty": -0.67}}, "dipole_e_Å": 0.85}, {"state": "the arriving gas", "is": "a molecule of SiC₃H₁₀", "lengths_Å": {"Si155–H156": 1.49}, "stiff_vibrations_per_cm": [2175], "bonded_neighbours_Å": {"Si155": "H156 1.49, C161 1.87, C165 1.87, C157 1.87", "H156": "Si155 1.49"}, "bader_charges_e": {"Si155": 2.76, "H156": -0.69}, "homo_lumo_gap_eV": {"r²SCAN+rVV10": 7.34, "HSE06-D3(BJ)": 7.67}}, {"state": "the path's start", "is": "a minimum", "energy_eV": -0.48, "lengths_Å": {"H135–H156": 1.86, "Si155–O128": 3.52, "O114–H135": 0.97, "Si155–H156": 1.5}, "stiff_vibrations_per_cm": [2132, 3573, 3705], "bonded_neighbours_Å": {"O114": "H135 0.97, Al110 1.85, Al100 2.00", "O128": "H151 0.97, Al109 1.83, Al100 1.89", "H135": "O114 0.97", "Si155": "H156 1.50, C165 1.86, C157 1.87, C161 1.87", "H156": "Si155 1.50"}, "bader_charges_e": {"O114": -1.47, "O128": -1.52, "H135": 0.62, "Si155": 2.75, "H156": -0.68, "sum over the atoms from the gas": 0.01}, "gap_eV": {"r²SCAN+rVV10": 5.17, "HSE06-D3(BJ)": 5.81}, "dipole_e_Å": 0.67}, {"state": "the saddle", "is": "a saddle", "energy_eV": 1.25, "lengths_Å": {"H135–H156": 1.12, "Si155–O128": 1.76, "O114–H135": 1.13, "Si155–H156": 2.27}, "angles_deg": {"O114–H135–H156": 167, "Si155–H156–H135": 101, "H156–Si155–O128": 85}, "imaginary_wavenumber_per_cm": 366, "stiff_vibrations_per_cm": [1315, 1361, 1480, 1642, 3095], "bonded_neighbours_Å": {"O114": "H135 1.13, Al110 1.80, Al100 1.89", "O128": "H151 1.00, Si155 1.76, Al109 1.99", "H135": "O114 1.13", "Si155": "O128 1.76, C157 1.87, C161 1.88, C165 1.90", "H156": "none"}, "bader_charges_e": {"O114": -1.5, "O128": -1.56, "H135": 0.49, "Si155": 2.84, "H156": -0.52}, "gap_eV": {"r²SCAN+rVV10": 3.95, "HSE06-D3(BJ)": 4.47}, "dipole_e_Å": 0.29, "other_bonds_since_the_reactants": "Al100–O128 parted"}, {"state": "the path's end", "is": "a minimum", "energy_eV": 0.38, "lengths_Å": {"H135–H156": 0.75, "Si155–O128": 1.73, "O114–H135": 3.76, "Si155–H156": 4.23}, "stiff_vibrations_per_cm": [1342, 3139, 4297], "bonded_neighbours_Å": {"O114": "Al110 1.76, Al100 1.81", "O128": "H151 1.00, Si155 1.73, Al109 1.99", "H135": "H156 0.75", "Si155": "O128 1.73, C161 1.86, C157 1.86, C165 1.86", "H156": "H135 0.75"}, "bader_charges_e": {"O114": -1.59, "O128": -1.56, "H135": 0.02, "Si155": 2.88, "H156": -0.03}, "gap_eV": {"r²SCAN+rVV10": 4.43, "HSE06-D3(BJ)": 5.12}, "dipole_e_Å": 0.62, "other_bonds_since_the_reactants": "Al100–O128 parted"}, {"state": "the surface after the step", "is": "a minimum", "lengths_Å": {"Si155–O128": 1.73}, "stiff_vibrations_per_cm": [1343, 3128], "bonded_neighbours_Å": {"O114": "Al110 1.76, Al100 1.81", "O128": "H151 1.00, Si155 1.73, Al109 1.99", "Si155": "O128 1.73, C161 1.86, C157 1.86, C165 1.86"}, "bader_charges_e": {"O114": -1.59, "O128": -1.56, "Si155": 2.88}, "gap_eV": {"r²SCAN+rVV10": 4.34, "HSE06-D3(BJ)": 5.06}, "band_edges_from_the_vacuum_eV": {"r²SCAN+rVV10": {"highest_filled": -4.97, "lowest_empty": -0.63}, "HSE06-D3(BJ)": {"highest_filled": -5.77, "lowest_empty": -0.71}}, "dipole_e_Å": 0.64, "other_bonds_since_the_reactants": "Al100–O128 parted"}, {"state": "the leaving gas", "is": "a molecule of H₂", "lengths_Å": {"H135–H156": 0.74}, "stiff_vibrations_per_cm": [4379], "bonded_neighbours_Å": {"H135": "H156 0.74", "H156": "H135 0.74"}, "bader_charges_e": {"H135": 0.0, "H156": 0.0}, "homo_lumo_gap_eV": {"r²SCAN+rVV10": 10.86, "HSE06-D3(BJ)": 11.46}}]}, "structures": {"about": "Positions in Å of the reacting groups and the atoms that hold them, with the vacuum along +z. The slab is periodic in its plane, so two bonded atoms may be printed a cell apart. The minima and saddles are r²SCAN+rVV10's.", "the path's start": "Al100 1.80 5.18 11.37; Al109 3.59 3.13 11.73; Al110 2.68 7.83 11.71; O114 1.49 6.73 12.61; O128 3.15 4.67 12.60; H135 1.84 6.45 13.46; H151 3.91 5.28 12.64; Si155 2.54 4.70 16.06; H156 1.94 5.75 15.18; C157 1.61 3.10 15.77; H158 0.57 3.17 16.10; H159 2.08 2.28 16.33; H160 1.61 2.83 14.71; C161 2.29 5.27 17.83; H162 2.82 6.20 18.02; H163 2.66 4.52 18.53; H164 1.23 5.43 18.05; C165 4.36 4.52 15.69; H166 4.86 5.49 15.67; H167 4.84 3.91 16.46; H168 4.51 4.03 14.72", "the saddle": "Al100 1.69 5.24 11.31; Al109 3.63 3.08 11.73; Al110 2.67 7.78 11.75; O114 1.50 6.66 12.54; O128 3.43 4.63 12.97; H135 1.45 6.18 13.56; H151 4.24 5.17 12.72; Si155 3.38 4.68 14.73; H156 1.29 5.52 14.44; C157 2.26 3.36 15.41; H158 1.81 3.74 16.34; H159 2.83 2.46 15.67; H160 1.44 3.09 14.75; C161 3.42 6.43 15.43; H162 2.82 7.17 14.89; H163 4.45 6.78 15.54; H164 3.00 6.37 16.44; C165 5.07 4.08 15.35; H166 5.88 4.81 15.24; H167 4.95 3.95 16.44; H168 5.39 3.13 14.94", "the path's end": "Al100 1.68 5.28 11.33; Al109 3.62 3.08 11.72; Al110 2.61 7.74 11.79; O114 1.45 6.64 12.52; O128 3.42 4.62 12.96; H135 -1.03 5.19 14.95; H151 4.18 5.23 12.72; Si155 3.30 4.65 14.69; H156 -0.83 4.83 15.58; C157 2.34 3.17 15.30; H158 2.06 3.38 16.34; H159 2.95 2.26 15.32; H160 1.43 2.98 14.73; C161 2.48 6.19 15.31; H162 1.54 6.41 14.81; H163 3.11 7.08 15.17; H164 2.32 6.07 16.39; C165 5.02 4.57 15.42; H166 5.58 5.49 15.24; H167 4.91 4.47 16.51; H168 5.59 3.72 15.06"}, "run_times": ["search for the step's paths with the learned potential PET-MAD and D3(BJ) (168 atoms): 13,885 s on 16 vCPUs (AMD EPYC).", "first guesses at the step's saddles with the learned potential PET-MAD and D3(BJ) (168 atoms): 880 s on 16 vCPUs (AMD EPYC).", "searches for saddles and their ends with a learned potential, and not DFT, 3 runs (168 atoms): 59 to 307 s each on one shared H100.", "turning groups about their bonds, with no energies: 4 s on 4 vCPUs (AMD EPYC).", "relaxations with a learned potential, and not DFT, 2 runs (166 to 168 atoms): 37 to 50 s each on one shared H100.", "checks of the proposed structures with the learned potential PET-MAD and D3(BJ), 2 runs (168 atoms): 44 to 525 s each on 8 vCPUs (AMD EPYC, Intel Xeon).", "r²SCAN+rVV10 relaxation in VASP, with the learned potential PET-MAD choosing the steps, 11 runs (154 to 168 atoms): 308 to 785 s each on 32 vCPUs (AMD EPYC, Intel Xeon).", "r²SCAN+rVV10 single point in VASP, after a rough start in RPBE, 14 runs (154 to 168 atoms): 252 to 697 s each on 32 vCPUs (AMD EPYC, Intel Xeon).", "r²SCAN+rVV10 relaxation of a molecule in VASP, with the learned potential PET-MAD choosing the steps, 2 runs (2 to 14 atoms): 67 to 158 s each on 8 vCPUs (AMD EPYC, Intel Xeon).", "r²SCAN+rVV10 single point of a molecule in VASP, after a rough start in RPBE, 2 runs (2 to 14 atoms): 97 to 123 s each on 8 vCPUs (AMD EPYC, Intel Xeon).", "r²SCAN+rVV10 search for saddles and their ends in VASP, with the learned potential PET-MAD choosing the steps (168 atoms): 14,826 s on 32 vCPUs (AMD EPYC).", "search for the lowest product with the learned potential PET-MAD and D3(BJ) (168 atoms): 653 s on 16 vCPUs (AMD EPYC).", "rev-vdW-DF2 single point in VASP, after a rough start in RPBE, 6 runs (154 to 168 atoms): 267 to 390 s each on 16 vCPUs (AMD EPYC, Intel Xeon).", "RPBE single point in VASP, after a rough start in RPBE, 6 runs (154 to 168 atoms): 199 to 309 s each on 16 vCPUs (AMD EPYC).", "HSE06-D3(BJ) single point in VASP, after a rough start in RPBE, 6 runs (154 to 168 atoms): 672 to 1,404 s each on 32 vCPUs (AMD EPYC, Intel Xeon).", "rev-vdW-DF2 single point of a molecule in VASP, after a rough start in RPBE, 2 runs (2 to 14 atoms): 28 to 59 s each on 8 vCPUs (AMD EPYC).", "RPBE single point of a molecule in VASP, after a rough start in RPBE, 2 runs (2 to 14 atoms): 16 to 31 s each on 8 vCPUs (AMD EPYC, Intel Xeon).", "HSE06-D3(BJ) single point of a molecule in VASP, after a rough start in RPBE, 2 runs (2 to 14 atoms): 20 to 49 s each on 8 vCPUs (AMD EPYC).", "r²SCAN+rVV10 force constants by finite differences in VASP, 5 runs (154 to 168 atoms): 4,406 to 8,626 s each on 32 vCPUs (AMD EPYC, Intel Xeon).", "r²SCAN+rVV10 force constants by finite differences in VASP, 2 runs (2 to 14 atoms): 232 to 1,317 s each on 8 vCPUs (AMD EPYC, Intel Xeon)."]}